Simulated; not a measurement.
{"formula": "Cd2OTe", "space_group": "I-42d", "property": "Bader charges", "method": {"name": "r²SCAN, with Bader's analysis of the density", "program": "our DFT code", "known_error": "In our tests on over 100 crystals, our DFT code's and VASP's mean charges of an element differed by 0.01 e in the median, and by about 0.3 e at most, in perchlorates, where our DFT code's match a calculation with all the electrons."}, "notes": ["A Bader charge is not an oxidation state: in a salt it's usually smaller, and in an alloy it also counts how the atoms share the space.", "Our own script averages the atoms' charges, and gives any maximum of the density on a bond between two like atoms of a non-metal or metalloid to those atoms.", "The values leave out spin–orbit coupling.", "The remaining notes are on the crystal's structure and ground state.", "The gap of an oxide of Zn, Cd, In or tetravalent Sn in r²SCAN is often half the real one."], "values": {"mean_charges_e": {"Cd": 0.93, "O": -1.19, "Te": -0.66}, "mean_basin_volumes_Å3": {"Cd": 20.3, "O": 15.0, "Te": 39.7}}, "structure": {"cell": {"a": 5.796, "c": 11.328}, "sites": [["Cd", "8d", 0.1557, 0.25, 0.125], ["O", "4a", 0, 0, 0], ["Te", "4b", 0, 0, 0.5]], "relaxed_in": "r²SCAN", "starting_structure": "a calculated one from the Alexandria database"}, "ground_state": {"method": "r²SCAN", "program": "our DFT code", "energy_above_hull_meV_per_atom": 125, "magnetic_order": "none"}, "run_times": {"this_property": ["Our DFT code, r²SCAN single point with Bader charges (8 atoms, 432 k-points): 21 s on 4 vCPUs (AMD EPYC)."]}}